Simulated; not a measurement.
{"formula": "Co2MnO6", "space_group": "Cmce", "property": "magnetic ordering temperature, exchange couplings and magnons", "method": {"name": "r²SCAN+U+rVV10 (U = 2.3 eV on Co and 1.7 eV on Mn) fit to collinear orders' energies, with a classical Monte Carlo", "program": "The DFT code and UppASD 6.0.2", "known_error": "On oxides and fluorides with a U it was mostly too low, and came within a quarter of the measured ordering temperature for 7 of 9 in our first test but only 1 of 11 in a second, where it gave 0.1 to 2 times the measured one, and it was far too high for a ferromagnetic iodide."}, "notes": ["These values belong to the calculated collinear order, which may well not be the real one, and another order would have others.", "The couplings are from the energies of collinear orders, with the relaxed crystal held. 22 runs were made, in cells of up to 36 atoms. The k-meshes have 24 to 48 points.", "The model leaves out anisotropy, which can hold a collinear order against a small gain.", "The Curie–Weiss temperature is much rougher than an ordering temperature, and can have the wrong sign where couplings compete.", "A coupling's neighbours are the number of such pairs that an atom of its first site has, on average.", "With a U the couplings and magnons may still be too strong. Classical spins order too low, which can hide that in the temperature.", "The remaining notes are on the crystal's structure and ground state.", "In our tests on oxides, the gap in r²SCAN with a U missed measured ones by 0.5 eV on average, and was about as often too wide as too narrow.", "r²SCAN+U+rVV10 can choose the wrong magnetic order, or give one to a crystal that really has none."], "caution": "Some of these results are doubtful; see the notes after them.", "values": {"curie_temperature_K": null, "mean_field_temperature_K": null, "curie_weiss_temperature_K": 24, "model_keeps_the_order": false, "magnon_bandwidth_meV": null, "mean_spins_with_what_they_induce_μB": {"Co": 1.0, "Mn": 3.0}, "chief_couplings": [{"pair": "Co–Co", "distance_Å": 2.82, "neighbours": 1, "spins": "opposed", "J_meV": -5.25}, {"pair": "Co–Co", "distance_Å": 2.82, "neighbours": 2, "spins": "opposed", "J_meV": -4.27}, {"pair": "Co–Co", "distance_Å": 4.88, "neighbours": 2, "spins": "parallel", "J_meV": -0.36}, {"pair": "Co–Co", "distance_Å": 4.89, "neighbours": 4, "spins": "parallel", "J_meV": -0.41}, {"pair": "Co–Mn", "distance_Å": 2.82, "neighbours": 2, "spins": "half opposed", "J_meV": 1.97}, {"pair": "Co–Mn", "distance_Å": 2.82, "neighbours": 1, "spins": "half opposed", "J_meV": 1.07}, {"pair": "Co–Mn", "distance_Å": 4.66, "neighbours": 2, "spins": "half opposed", "J_meV": 0.13}, {"pair": "Co–Mn", "distance_Å": 5.8, "neighbours": 2, "spins": "half opposed", "J_meV": 0.11}, {"pair": "Mn–Mn", "distance_Å": 4.88, "neighbours": 2, "spins": "parallel", "J_meV": 0.48}, {"pair": "Mn–Mn", "distance_Å": 4.89, "neighbours": 4, "spins": "parallel", "J_meV": 0.58}, {"pair": "Mn–Mn", "distance_Å": 5.07, "neighbours": 4, "spins": "parallel", "J_meV": 0.16}]}, "structure": {"cell": {"a": 8.486, "b": 4.877, "c": 8.888}, "sites": [["Co", "8d", 0.3334, 0, 0], ["Mn", "4a", 0, 0, 0], ["O", "8f", 0, 0.1626, 0.3943], ["O", "16g", 0.1683, 0.1682, 0.1053]], "relaxed_in": "r²SCAN+U+rVV10 (U = 2.3 eV on Co and 1.7 eV on Mn)", "starting_structure": "a calculated one from the Materials Project"}, "ground_state": {"method": "r²SCAN+U+rVV10", "program": "dft", "energy_above_hull_meV_per_atom": 168, "magnetic_order": "ferrimagnetic", "kind_of_order_is_decided_in_this_method": false}, "notes_on_the_results": {"notes": ["They are fitted to E = −Σ J e·e over pairs of unit vectors, so a positive J favours parallel spins. There are 16 couplings, out to 5.8 Å, which take in those of longer bonds. Of the couplings, 5 are too small to tell from none, and taken as none. The fit has no separate term for 3 bonds within that reach, the shortest at 5.66 Å, so their couplings are either missing or taken in by others. The fit misses the energies by 0.13 meV per spin, where those energies span 13 meV per spin.", "All of one atom's couplings add up to: Co +11.4, Mn +3.91 meV. In such a sum each counts as positive where it favours this order. In the model, parallel spins lie 5.5 meV per spin above this order, with the structure held.", "Cooled in UppASD, the model ends in a spiral or canted state, 0.36 meV per spin below this order. That gain is 7.5% of the cooled state's energy. In that state the Co–Mn pairs at 2.82 Å that are opposed in this order have a mean cosine of +0.20, and the Co–Mn pairs at 2.82 Å that are parallel in this order have a mean cosine of +0.20.", "In a classical Monte Carlo (UppASD) the cooled state orders at 13 K, against 44 K in mean field. Since that state isn't the collinear order that was calculated, neither of its temperatures is given as a value. In one direction its order has next to no stiffness, since its layers or chains are hardly coupled or since couplings cancel, and a lone layer or chain of such spins never quite orders. So the Monte Carlo's figure is only an estimate: the temperature at which the order spreads across the finite sample that was simulated, or across one of its layers. Whether and where the real crystal orders would depend on its anisotropy and on quantum fluctuations, which are left out. In a ferrimagnet the Curie–Weiss temperature describes only the susceptibility far above the transition, and says little about the transition itself.", "With the same couplings, quantum spins that all had one S would have mean-field and Curie–Weiss temperatures (S + 1)/S times as large as these classical ones. But the model's moments differ in size, and if the real spins do too, no such factor holds.", "The remaining notes are on the crystal's structure and ground state.", "The magnetic order is undecided, since the lowest states are too close to rank with confidence.", "The gap depends on the order: in r²SCAN+U+rVV10 and on the same k-points, another state, with opposed spins and no net moment, has a gap that is 0.06 eV wider."]}, "run_times": {"this_property": ["r²SCAN+U+rVV10 single point, 6 runs (18 atoms, 48 k-points, spin-polarised): 19 to 37 s each on 4 vCPUs, summing to 2.6 min.", "r²SCAN+U+rVV10 single point, 16 runs (36 atoms, 24 k-points, spin-polarised): 9 to 47 s each on 16 vCPUs, summing to 5.8 min.", "UppASD, classical Heisenberg Monte Carlo temperature scan with the model's ground state (6 spins and 56 couplings per cell, supercells of some thousands of spins): 43 s on 16 vCPUs (AMD EPYC).", "Together these used 1.9 vCPU-hours."]}}